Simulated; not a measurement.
{"formula": "Mn2Ir5GeB2", "space_group": "P4/mbm", "property": "Bader charges", "method": {"name": "r²SCAN, with Bader's analysis of the density", "program": "our DFT code", "known_error": "In our tests on over 100 crystals, our DFT code's and VASP's mean charges of an element differed by 0.01 e in the median, and by about 0.3 e at most, in perchlorates, where our DFT code's match a calculation with all the electrons."}, "notes": ["Sites are numbered by element in the order of the structure's list, and are given only where an element's atoms differ by 0.05 e or more.", "A Bader charge is not an oxidation state: in a salt it's usually smaller, and in an alloy it also counts how the atoms share the space.", "Our own script averages the atoms' charges, and gives any maximum of the density on a bond between two like atoms of a non-metal or metalloid to those atoms.", "Electrons between the atoms, as in an electride, count as an atom's unless the density has a maximum there.", "The values leave out spin–orbit coupling.", "The remaining notes are on the crystal's structure and ground state.", "r²SCAN can give a metal moments that are too large, or that the real one lacks, and can choose the wrong order."], "structure": {"cell": {"a": 9.387, "c": 2.903}, "sites": [["Mn", "4g", 0.1759, 0.6759, 0], ["Ir", "2c", 0, 0.5, 0.5], ["Ir", "8j", 0.0724, 0.2126, 0.5], ["Ge", "2a", 0, 0, 0], ["B", "4g", 0.3745, 0.8745, 0]], "relaxed_in": "r²SCAN", "starting_structure": "a calculated one from the Alexandria database"}, "values": {"mean_charges_e": {"Mn": 1.08, "Ir": -0.62, "Ge": 0.6, "B": 0.17}, "charges_of_unlike_sites_e": {"Ir1": -0.58, "Ir2": -0.63}, "mean_basin_volumes_Å3": {"Mn": 10.1, "Ir": 16.9, "Ge": 11.0, "B": 6.1}}, "ground_state": {"method": "r²SCAN", "program": "our DFT code", "energy_above_hull_meV_per_atom": 0, "magnetic_order": "antiferromagnetic"}, "run_times": {"this_property": ["Our DFT code, r²SCAN single point with Bader charges (40 atoms, 180 k-points, spin-polarised): 4.2 min on 16 vCPUs (Intel Xeon)."]}}